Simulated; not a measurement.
{"what": "Modifying a surface, as before an etch: added N, on bare Si(111), with adatoms and rest atoms (2×2)", "coverage": "18 N atoms in the cell, which is 11.7 per nm², or 3/2 for each (1×1) cell of the unreconstructed face", "series": "The coverage changes, through 2, 4, 6, 12, 18 and 24 in the cell.", "method": "Plane-wave PAW DFT in our DFT code, with a smooth cutoff centred on 570 eV, a Γ-centred 3×3 mesh, a dipole correction, and Gaussian smearing of 0.02 eV, extrapolated to zero. Slabs and gases were relaxed in r²SCAN+rVV10. RPBE, rev-vdW-DF2 and HSE06 are single points on the r²SCAN+rVV10 structures and lattice, and of those only rev-vdW-DF2 has dispersion. The cell keeps the untreated lattice, so a modified layer can be strained. Energies have no zero-point, thermal or spin–orbit terms, and none is a barrier. Each slab's energy had a search for lower electronic states, spin-polarised ones included (a lighter one in HSE06). Each gas is the lowest of a few shapes, in each functional's own lowest spin, which needn't be the measured ground state.", "starting_surface": "H₁₂Si₇₅, over 153.5 Å². The slab was cut from the bulk crystal, with 3 bilayers, adatoms on T4 sites and an H-capped back. The lowest bilayer and its H are held. The (2×2) pattern is a model of the real face's larger 7×7 reconstruction.", "search": "Basin hopping with short anneals, on the learned potentials PET-MAD-XS and PET-MAD-S (1.6), which have no spin, tried 23,775 structures, with the added atoms on the surface, in its bonds and beneath it. From the lowest, 200 more were tried on another learned potential. The lowest structures at a neighbouring coverage (after a further search) were also tried here, first on a learned potential. The surface's own atoms could move, but none was added or lost. A structure didn't count if a molecule had come off, if two like added atoms had bonded, if one lay among the held atoms, or if it stood over 6 Å above the starting top. DFT calculated 18 of them and relaxed 2, with PET-MAD-S choosing the optimiser's steps. The lowest in this cell needn't be the real surface's form, nor one that it can reach.", "known_errors": "This kind's check against measurements passed for structures, and missed for energies and levels. In r²SCAN+rVV10, 25 bond lengths of adatoms on metals, Si and Ge were off by a mean 1.3% (0.03 Å), and the commonest site was right in all 30 layers, though for I on Ni(100) the lowest structure was a rebuilt one, and not the measured overlayer. It overbound H, O, Cl and I on metals by a mean 12% of the bond to the free atom (0.41 eV in 14 cases, against a mark of 8%), and by 28% in the four with a halogen. On those 14, rev-vdW-DF2 erred by 12% and RPBE by 5%. They take the lowest calculated coverage, which can be below the measured one. In r²SCAN+rVV10, eight changes of a work function, ionisation energy or electron affinity were off by a mean 38% (0.51 eV, against a mark of 25%), and 11 of 12 measured signs were right. The largest error was 87% (2.6 eV), for O on diamond, where the search found a rebuilt layer that the real surface needn't have. No binding energy was checked on a semiconductor. Against nine measured enthalpies of reactions among main-group gases, the bare electronic energies were off by a mean 2% (0.16 eV) in r²SCAN+rVV10, 8% in RPBE, 5% in rev-vdW-DF2 and 2% in HSE06. Against four of tungsten's fluorides, which also lack spin–orbit coupling, r²SCAN+rVV10 overbound by a mean 7% (0.9 eV). Removal energies haven't been checked against measurements, and aren't etch rates. They can jump by several eV between coverages, with how well the hole heals. Of about 1,600 whose remaining atoms another calculation also reached, a fifth were over 10% lower with the rest in its lowest known form. RPBE's removal energies can be far below the others'. In one test each on Si, TiN and HfO₂, relaxing the slabs in RPBE at its own volume raised them by 1, 5 and 19% (up to 0.65 eV), which closed under a fifth of that difference. A second search, twice as hard and from another seed, ended over 0.05 eV a cell above or below the first in 3 of 78 plain overlayers, and in 33 of 76 rebuilt layers. Those 33 differed by a median 3% of the mean reaction energy (0.04 eV), and four by over 10%. On the same structures and one k-point, VASP differed from our DFT code by a mean 0.7% in both 173 reaction energies (0.01 eV) and 100 removal energies (0.03 eV). Lower structures can still have been missed. A rebuilt layer's shift of levels depends on the structure that its search ended in, which all the methods share. In 76 such layers a second search moved it by a mean 22% (0.24 eV) in r²SCAN+rVV10, and by up to 2 eV, with a change of sign. It moved 78 plain overlayers' shifts by a mean 4%, and seven of those by 0.05 to 0.5 eV.", "lowest_structure_in_r²SCAN+rVV10": "Back bonds broken in the cell: 36. Added atoms that lie beneath a neighbour: 6. Atoms other than H, N, O, S and halogens that lie over 1.2 Å from the starting places that they best match: 9 Si (up to 2.1 Å). With so many moved, another matching of the atoms could give far fewer broken and new bonds. New bonds among the surface's own atoms: 6 Si–Si.", "reaction_energies_eV (negative is downhill)": [{"reaction": "1/2 N₂(g) → N(surface)", "mean_from_the_starting_surface": {"r²SCAN+rVV10": -1.72, "RPBE": -1.06, "rev-vdW-DF2": -1.52, "HSE06": -1.53}, "methods_on_its_sign": "they agree", "mean_from_12_to_18_in_the_cell": {"r²SCAN+rVV10": -2.16, "RPBE": -1.42, "rev-vdW-DF2": -1.94, "HSE06": -1.95}}, {"reaction": "N(g) → N(surface)", "mean_from_the_starting_surface": {"r²SCAN+rVV10": -6.51, "RPBE": -6.12, "rev-vdW-DF2": -6.68, "HSE06": -6.43}, "methods_on_its_sign": "they agree"}, {"reaction": "NH₃(g) → N(surface) + 3/2 H₂(g)", "mean_from_the_starting_surface": {"r²SCAN+rVV10": -0.72, "RPBE": -0.26, "rev-vdW-DF2": -0.68, "HSE06": -0.42}, "methods_on_its_sign": "they agree"}], "taking_off_an_atom": {"about": "The energy to take one atom of the surface into the gas, alone or with ligands from within 5 Å. PET-MAD-S ranked up to 12 unlike atoms that have enough within that reach, mostly with only their own and the nearest others, and DFT relaxed what the easiest of those left behind. That had no further search, so each value is an upper bound on its reaction's energy in this cell. A lone atom was taken from a modified site. Bonds and moves are net changes, since a like atom can drop into the hole. Only these products were tried.", "from_this_surface": [{"leaves_as": "Si(g)", "its_unpaired_electrons_in_r²SCAN+rVV10": 2, "energy_eV": {"r²SCAN+rVV10": 6.19, "RPBE": 5.33, "rev-vdW-DF2": 5.71, "HSE06": 6.07}, "methods_on_the_sign": "they agree", "bonds_cut": {"Si–Si": 4}, "net_bonds_gained_by_the_rest": {"Si–Si": 1}, "atoms_tried": 7, "largest_move_of_the_rest_Å": 1.01}], "from_the_starting_surface": [{"leaves_as": "Si(g)", "its_unpaired_electrons_in_r²SCAN+rVV10": 2, "energy_eV": {"r²SCAN+rVV10": 5.23, "RPBE": 4.85, "rev-vdW-DF2": 5.2, "HSE06": 5.11}, "methods_on_the_sign": "they agree", "bonds_cut": {"Si–Si": 4}, "atoms_tried": 5, "largest_move_of_the_rest_Å": 0.53}]}, "the_modified_layer": {"about": "All in r²SCAN+rVV10, as means over each group. For the surface's own atoms, two numbers are the values before and after the modification. Bonds are judged by distance. A back bond joins two of the starting surface's atoms, other than H and terminal groups, and counts as broken once it's 25% longer or another atom has gone into it. ICOHP (more negative for a stronger covalent bond, and not a bond energy) and the bond order ICOBI come from our DFT code's own, still provisional projection, and compare only between bonds of the same elements. Bader's charges are left out where their basins are in doubt. Löwdin's depend on the projection, and show only trends.", "added_atoms": [{"atoms": "12 N, bonded to 3 Si", "height_over_those_Å": 0.26, "Bader_charge_e": -2.36, "Löwdin_charge_e": -0.94, "N–Si": {"length_Å": 1.767, "range_Å": [1.68, 1.82], "ICOHP_eV": -7.7, "ICOBI": 0.82}}, {"atoms": "6 N, bonded to 3 Si, with at least one of those over 0.6 Å above it", "height_over_those_Å": -0.23, "Bader_charge_e": -2.37, "Löwdin_charge_e": -0.99, "N–Si": {"length_Å": 1.759, "range_Å": [1.71, 1.79], "ICOHP_eV": -7.41, "ICOBI": 0.8}}], "lowest_and_highest_added_atom_over_the_starting_top_Å": [-1.67, -0.79], "mean_distance_to_the_nearest_like_added_atom_Å": {"N": 2.76}, "the_surface's_atoms": [{"atoms": "9 Si, bonded to 2 N of the added atoms", "rise_Å": 0.26, "Bader_charge_e": [-0.07, null], "change_of_Löwdin_charge_e": 0.77, "back_bonds_an_atom": {"before": 4.0, "kept": 1.7, "broken": 2.3, "new": {"Si": 0.3}}, "kept_back_bonds": {"to": "Si", "length_Å": [2.425, 2.331], "ICOHP_eV": [-4.51, -5.15], "ICOBI": [0.834, 0.854]}}, {"atoms": "12 Si, bonded to 3 N of the added atoms", "rise_Å": 0.1, "Bader_charge_e": [0.08, 2.47], "change_of_Löwdin_charge_e": 1.26, "back_bonds_an_atom": {"before": 3.8, "kept": 0.5, "broken": 3.2, "new": {"Si": 0.2}}, "kept_back_bonds": {"to": "Si", "length_Å": [2.439, 2.392], "ICOHP_eV": [-4.67, -5.01], "ICOBI": [0.85, 0.836]}}], "broken_back_bonds_in_the_cell": 36}, "levels_eV": {"about": "The edges are the highest filled and lowest empty levels on the mesh, from the vacuum over the top face. The whole slab's are often states of its untreated back, so the upper half's take only levels with a third or more of their weight above about the starting slab's middle, and can jump by 1 eV or more as a level crosses that share. They are a thin slab's, which may be surface states, and aren't the bulk's ionisation energy or electron affinity.", "edges": {"r²SCAN+rVV10": {"before": {"whole_slab": [-5.07, -4.35], "upper_half": [-5.07, -4.35]}, "after": {"whole_slab": [-5.58, -4.2], "upper_half": [-5.58, -4.2]}}, "HSE06": {"before": {"whole_slab": [-5.21, -4.15], "upper_half": [-5.21, -4.15]}, "after": {"whole_slab": [-5.85, -4.04], "upper_half": [-5.85, -4.04]}}}, "rise_of_the_vacuum_level_over_the_held_atoms'_potential": {"r²SCAN+rVV10": 0.35, "RPBE": 0.32, "rev-vdW-DF2": 0.33, "HSE06": 0.45}}, "other_structures": {"others_that_r²SCAN+rVV10_relaxed_to_within_0.01_to_0.2_eV_a_cell": 0}, "structure": {"about": "Relaxed in r²SCAN+rVV10, in Cartesian Å, and without its 48 deepest atoms.", "cell": [[13.315, 0.0, 0.0], [-6.657, 11.531, 0.0], [0.0, 0.0, 29.0]], "added": ["N -5.01 9.17 10.94", "N 1.64 5.33 10.94", "N 8.30 1.48 10.94", "N 0.68 10.16 10.81", "N 7.34 6.32 10.81", "N 0.68 2.47 10.81", "N 5.55 0.91 10.69", "N -1.11 4.75 10.69", "N 5.55 8.59 10.69", "N 11.21 2.20 10.50", "N -2.10 9.89 10.50", "N 4.55 6.04 10.50", "N 6.56 11.36 10.37", "N -0.10 7.52 10.37", "N 6.56 3.67 10.37", "N 2.57 0.25 10.06", "N 9.23 4.10 10.06", "N 2.57 7.94 10.06"], "others": ["Si 4.70 3.99 12.82", "Si 11.36 0.15 12.82", "Si -1.96 7.83 12.82", "Si -0.69 1.33 11.15", "Si 5.97 5.17 11.15", "Si -0.69 9.01 11.15", "Si 10.04 0.98 11.04", "Si 3.39 4.83 11.04", "Si -3.27 8.67 11.04", "Si 5.21 2.66 10.92", "Si 5.21 10.35 10.92", "Si -1.45 6.50 10.92", "Si 7.10 0.30 10.88", "Si 7.10 7.99 10.88", "Si 0.44 4.14 10.88", "Si -5.32 10.57 9.87", "Si 1.33 6.73 9.87", "Si 7.99 2.88 9.87", "Si -2.36 11.44 9.82", "Si 4.30 7.60 9.82", "Si 10.95 3.76 9.82", "Si 8.54 5.67 9.61", "Si 1.88 1.83 9.61", "Si 1.88 9.51 9.61", "Si -3.03 7.11 9.39", "Si 3.62 3.26 9.39", "Si 3.62 10.95 9.39", "Si -5.49 9.74 7.57", "Si 1.17 5.90 7.57", "Si 7.83 2.05 7.57", "Si -2.13 3.88 7.46", "Si 4.53 0.03 7.46", "Si 4.53 7.72 7.46", "Si 7.76 5.72 7.40", "Si 1.10 1.87 7.40", "Si 1.10 9.56 7.40", "Si 4.34 11.51 7.28", "Si -2.32 7.67 7.28", "Si 4.34 3.82 7.28"]}, "run_times": ["r²SCAN+rVV10 relaxation of the starting surface in our DFT code, with other functionals' single points (87 atoms): 509 s on 16 vCPUs (AMD EPYC).", "r²SCAN+rVV10 relaxations of a gas in our DFT code, with other functionals' single points, 5 runs (1 to 4 atoms): 29 to 470 s each on 8 vCPUs (AMD EPYC, Intel Xeon).", "relaxations with the treatment undone, on the learned potential PET-MAD-S (1.6): 46 s on 16 vCPUs (AMD EPYC 9755).", "r²SCAN+rVV10 relaxations of the surfaces that products leave behind, in our DFT code, with other functionals' single points, 2 runs (86 to 104 atoms): 1,067 to 1,273 s each on 16 vCPUs (AMD EPYC).", "HSE06 single points in our DFT code, from r²SCAN+rVV10's states, 2 runs (87 to 105 atoms): 68 to 86 s each on one H100.", "basin hopping on the learned potentials PET-MAD-XS and PET-MAD-S (1.6), 3 runs (105 atoms): 2,443 to 5,450 s each on 16 vCPUs (AMD EPYC).", "random changes to structures, with no calculation: 7 s on 4 vCPUs (AMD EPYC).", "relaxations with a learned potential, and not DFT, 2 runs (105 atoms): 1 to 19 s each on one shared H100.", "r²SCAN+rVV10 relaxations of a coverage's candidates in our DFT code, with other functionals' single points (105 atoms): 1,645 s on 16 vCPUs (AMD EPYC)."]}